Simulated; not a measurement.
{"formula": "NiSeO3", "space_group": "C2/m", "property": "magnetic ground state among collinear orders", "method": {"name": "r²SCAN+U+rVV10 (U = 2.4 eV on Ni)", "program": "dft", "known_error": "On oxides and halides with a U in our tests, it told rightly whether a magnet has a net moment or is an antiferromagnet in 158 of 184, missed measured ordered moments by 0.3 μB on average, and gave an order to 10 of 11 that really have none. Its competing phases and elements may have used any of our builds. Put on one zero, their energies agreed within 0.13 meV per atom in nine of ten, but about one magnetic run in fifty ended in another state."}, "notes": ["The moments are spins alone, and a site's is that within a sphere whose radius is about 0.4 of its atom's shortest bond.", "A label such as O2 counts that element's sites, in the structure's order.", "In our tests on oxides of divalent Mn or Ni, the gap in r²SCAN with a U was mostly too narrow, by up to 1.8 eV."], "caution": "Some of these results are doubtful; see the notes after them.", "values": {"magnetic_order": "antiferromagnetic", "kind_of_order_is_decided_in_this_method": true, "net_moment_μB_per_formula_unit": 0.0, "site_moments_μB": {"Ni": [1.69, -1.69], "O2": [0.05, -0.05]}, "list_of_orders": [{"order": "the ground state's order (spins opposed in none of the Ni–Ni pairs at 3.04 Å, all at 3.76 Å and all at 5.84 Å)", "energy_meV_per_magnetic_atom": -13.8}, {"order": "spins opposed in none of the Ni–Ni pairs at 3.04 Å, all at 3.76 Å and none at 5.84 Å", "energy_meV_per_magnetic_atom": -13.2}, {"order": "spins opposed in all of the Ni–Ni pairs at 3.04 Å, all at 3.76 Å and all at 5.84 Å", "energy_meV_per_magnetic_atom": -12.7}, {"order": "spins opposed in all of the Ni–Ni pairs at 3.04 Å, all at 3.76 Å and none at 5.84 Å", "energy_meV_per_magnetic_atom": -12.1}, {"order": "parallel spins", "energy_meV_per_magnetic_atom": 0}]}, "structure": {"cell": {"a": 6.069, "b": 7.515, "c": 5.9, "beta": 106.21}, "sites": [["Ni", "4e", 0.25, 0.25, 0], ["Se", "4i", 0.2106, 0, 0.3448], ["O", "4i", 0.3392, 0, 0.1171], ["O", "8j", 0.0517, 0.1876, 0.2489]], "relaxed_in": "r²SCAN+U+rVV10 (U = 2.4 eV on Ni)", "starting_structure": "a calculated one from the Alexandria database"}, "ground_state": {"method": "r²SCAN+U+rVV10", "program": "dft", "energy_above_hull_meV_per_atom": 90}, "notes_on_the_results": {"notes": ["By their coarse meshes of k-points, the list's energies can be several meV off.", "The crystal lies 90 meV per atom above another structure of this formula, one from the Materials Project in space group Pnma.", "Spins are parallel out to 3.03 Å, and opposed in all of the Ni–Ni pairs at 3.76 Å and in all at 4.83 Å.", "This is the lowest state found from 15 collinear starts. The list's distances and energies, per Ni, are from rougher runs with fewer k-points, on the structure relaxed from parallel spins. With the two compared states relaxed and with the full k-points, this state lies 14.2 meV per Ni below parallel spins. The list leaves out further states, from −7.0 up."]}}